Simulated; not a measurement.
{"formula": "Na2LaNdSe4", "space_group": "P2/m", "property": "refractive index and optical absorption", "method": {"name": "r²SCAN+rVV10 by independent particles, moved to HSE06's gap, without excitons, local fields, phonons or spin–orbit coupling", "program": "our DFT code", "known_error": "We have no test with 4f electrons held in the core, and in our tests on 54 other crystals with direct gaps over 1.2 eV, it missed the refractive index measured below the gap by 3% on average."}, "notes": ["The 4f electrons of Nd are held in the core, so every transition from or to them is missing, and the real crystal can absorb light below these onsets. r²SCAN+rVV10 misplaces the f levels of La, so the transitions from or to them are unreliable.", "The onsets share the error of HSE06's gap. In our tests on six semiconductors with 4f electrons in the core, HSE06's gap was narrower than the measured one, mostly an edge of absorption, by 0.35 eV on average and by up to 0.6.", "The remaining notes are on the crystal's structure and ground state.", "Nd is calculated as trivalent, with its 4f electrons held in the core, so their moment and levels are left out. Its PAW file is pslibrary's, regenerated with an added f projector that was set by agreement with VASP.", "The gap in r²SCAN+rVV10 is usually too narrow, but the 4f levels that are left out, above all Pr's and Tb's, can really lie inside a wide gap, and make the real one narrower still."], "structure": {"cell": {"a": 7.295, "b": 4.298, "c": 7.447, "beta": 109.89}, "sites": [["Na", "1a", 0, 0, 0], ["Na", "1f", 0, 0.5, 0.5], ["La", "1e", 0.5, 0.5, 0], ["Nd", "1g", 0.5, 0, 0.5], ["Se", "2m", 0.258, 0, 0.7488], ["Se", "2n", 0.2593, 0.5, 0.2567]], "relaxed_in": "r²SCAN+rVV10", "starting_structure": "a calculated one from the Alexandria database"}, "values": {"refractive_index_at_long_wavelengths": 2.38, "electronic_permittivity": 5.66, "refractive_index_at_589_nm": 2.56, "refractive_index_at_589_nm_by_polarisation": {"perpendicular to the bc plane": 2.44, "along c": 2.61, "along b": 2.61}, "birefringence_at_long_wavelengths": 0.132, "birefringence_at_589_nm": 0.173, "abbe_number": null, "onset_of_direct_absorption_at_1_per_μm_eV": 3.24, "onset_above_band_gap_eV": 0.6, "onset_of_direct_absorption_at_10_per_μm_eV": 3.33, "direct_absorption_at_589_nm_per_μm": 0, "efficiency_of_an_ideal_solar_cell_0.5_μm_thick_by_direct_absorption_percent": 2.7}, "ground_state": {"method": "r²SCAN+rVV10", "program": "our DFT code", "energy_above_hull_meV_per_atom": 1, "magnetic_order_without_4f_moments": "none"}, "notes_on_the_results": {"notes": ["Every transition is moved up by 0.41 eV, which makes the least direct gap 2.68 eV, as in HSE06. The band gap in HSE06 is 2.64 eV, and without phonons nothing is absorbed between the two.", "The transition across r²SCAN+rVV10's least direct gap, at Γ, is weak: its Kane energy 2|p|²/m is 0.02 eV, as a mean over polarisations. The first transition at that point whose mean Kane energy is 1 eV or more lies 0.64 eV higher.", "Direct absorption that is under 1 per μm, but can still matter in a thick piece, begins at the least direct gap of 2.68 eV.", "The polarisations' onsets lie close together: their spread, from where one reaches 1 per μm to where all do, is 0.05 eV.", "Up to 10 eV, the mean ε₂, smoothed by 0.1 eV, has peaks of 8.2 at 3.9 eV and 9.9 at 6.4 eV.", "The mean index rises by 0.1666 from 656 to 486 nm, for an Abbe number of 9.4, which doesn't count, since the crystal absorbs at or near those wavelengths.", "Sunlight (AM1.5G) offers 4.6 mA/cm² above the band gap of 2.64 eV, of which a film 500 nm thick on a mirror, with no reflection at its front, absorbs 1.3. With only the radiative loss of a perfect absorber with that gap, a film's efficiency would be 2.7%."]}, "run_times": {"this_property": ["Our DFT code, HSE06 single point with band energies (8 atoms, 48 k-points, bands at 5 k-points): 3.0 min on 16 vCPUs (Intel Xeon).", "Our DFT code, r²SCAN+rVV10 single point with independent-particle optics (8 atoms, 80 k-points, 109 bands, k·p interpolation between the k-points): 1.9 min on 4 vCPUs (Intel Xeon).", "Our DFT code, r²SCAN+rVV10 single point with independent-particle optics (8 atoms, 80 k-points, 1 k-point for the optics, 33 empty bands): 79 s on 4 vCPUs (Intel Xeon).", "Together these used 61 vCPU-minutes."]}}